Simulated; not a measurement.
{"formula": "Li3AgH4", "space_group": "Pmn2_1", "property": "effective masses", "method": {"name": "r²SCAN without spin–orbit coupling or phonons, as the bare bands' conductivity masses, averaged over each edge's carriers at 300 K", "program": "The DFT code and BoltzTraP2 26.3.1", "known_error": "In our tests against HSE06 with spin–orbit coupling, r²SCAN's mean masses were 8% off for the electrons of 12 semiconductors and 13% off for the holes of nine, which were mostly too light."}, "notes": ["A carrier's mass is the harmonic mean over directions.", "The distance to the next band is the least at one k-point, among the states within 0.1 eV of the edge.", "Coordinates of k are in the reciprocal axes of the conventional cell.", "The remaining notes are on the crystal's structure and ground state.", "The gap in r²SCAN is typically 20 to 30% too narrow, by our tests."], "structure": {"cell": {"a": 6.191, "b": 5.372, "c": 4.881}, "sites": [["Li", "2a", 0, 0.1458, 0], ["Li", "4b", 0.2488, 0.3275, 0.4997], ["Ag", "2a", 0, 0.8217, 0.5027], ["H", "2a", 0, 0.1526, 0.6057], ["H", "2a", 0, 0.8201, 0.1243], ["H", "4b", 0.2494, 0.3332, 0.1069]], "relaxed_in": "r²SCAN", "starting_structure": "a calculated one from the Alexandria database"}, "values": {"electron_mass_mₑ": 0.46, "electron_masses_by_direction_mₑ": {"along b": 0.35, "along a": 0.39, "along c": 0.89}, "electron_density_of_states_mass_mₑ": 0.77, "effective_density_of_conduction_states_at_300_K_per_cm3": 1.7e+19, "conduction_bottom_at": "near k = (0.33, 0, 0)", "distance_to_the_next_conduction_band_eV": 0.23, "hole_mass_mₑ": 0.93, "hole_masses_by_direction_mₑ": {"along c": 0.44, "along b": 1.4, "along a": 3.5}, "hole_density_of_states_mass_mₑ": 1.3, "effective_density_of_valence_states_at_300_K_per_cm3": 3.6e+19, "valence_top_at": "Γ", "distance_to_the_next_valence_band_eV": 0.32}, "ground_state": {"method": "r²SCAN", "program": "dft", "energy_above_hull_meV_per_atom": 48, "magnetic_order": "none"}, "run_times": {"this_property": ["r²SCAN single point with band energies, 2 runs (16 atoms, 72 k-points): 9 s (bands at 1 k-point) and 24 s (bands at 72 k-points) on 4 vCPUs (Intel Xeon).", "r²SCAN single point with band energies, 5 runs (16 atoms, 72 k-points): from 4 s (bands at 248 k-points) to 17 s (bands at 320 k-points) on 16 vCPUs, summing to 55 s.", "BoltzTraP2, band interpolation and Boltzmann transport (16 atoms, 6 bands, 813 irreducible k-points): 29 s on 4 vCPUs (AMD EPYC).", "Together these used 19 vCPU-minutes."]}}